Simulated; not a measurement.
{"formula": "HfPdGe", "space_group": "P2_1/m", "property": "Bader charges", "method": {"name": "r²SCAN, with Bader's analysis of the density", "program": "our DFT code", "known_error": "In our tests on over 100 crystals, our DFT code's and VASP's mean charges of an element differed by 0.01 e in the median, and by about 0.3 e at most, in perchlorates, where our DFT code's match a calculation with all the electrons."}, "notes": ["Sites are numbered by element in the order of the structure's list, and are given only where an element's atoms differ by 0.05 e or more.", "A Bader charge is not an oxidation state: in a salt it's usually smaller, and in an alloy it also counts how the atoms share the space.", "Our own script averages the atoms' charges, and gives any maximum of the density on a bond between two like atoms of a non-metal or metalloid to those atoms.", "Electrons between the atoms, as in an electride, count as an atom's unless the density has a maximum there.", "The values leave out spin–orbit coupling."], "values": {"mean_charges_e": {"Hf": 1.66, "Pd": -0.81, "Ge": -0.85}, "charges_of_unlike_sites_e": {"Pd1": -0.75, "Pd2": -0.83, "Pd3": -0.86, "Ge1": -0.67, "Ge2": -0.97, "Ge3": -0.89}, "mean_basin_volumes_Å3": {"Hf": 14.1, "Pd": 18.2, "Ge": 18.0}}, "structure": {"cell": {"a": 6.674, "b": 3.942, "c": 11.473, "beta": 90.07}, "sites": [["Hf", "2e", 0.0304, 0.25, 0.2078], ["Hf", "2e", 0.533, 0.25, 0.122], ["Hf", "2e", 0.6619, 0.25, 0.4209], ["Pd", "2e", 0.0029, 0.25, 0.5911], ["Pd", "2e", 0.142, 0.25, 0.9587], ["Pd", "2e", 0.6275, 0.25, 0.7058], ["Ge", "2e", 0.2511, 0.25, 0.4158], ["Ge", "2e", 0.2615, 0.25, 0.75], ["Ge", "2e", 0.7493, 0.25, 0.9156]], "relaxed_in": "r²SCAN", "starting_structure": "a calculated one from the Materials Project"}, "ground_state": {"method": "r²SCAN", "program": "our DFT code", "energy_above_hull_meV_per_atom": 0, "magnetic_order": "none"}, "run_times": {"this_property": ["Our DFT code, r²SCAN single point with Bader charges (18 atoms, 324 k-points): 45 s on 16 vCPUs (AMD EPYC)."]}}